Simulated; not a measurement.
{"formula": "TiTa2Ge2", "space_group": "P4/mbm", "property": "relaxed structure and formation energy", "method": {"name": "r²SCAN", "program": "dft", "known_error": "On alloys and other crystals with few anions or none in our tests, it missed measured formation enthalpies by 0.05 eV per atom and volumes by 1.5% on average. Its competing phases and elements may have used any of our builds. Put on one zero, their energies agreed within 0.13 meV per atom in nine of ten, but about one magnetic run in fifty ended in another state."}, "notes": ["A learned potential took the relaxation's first steps, and DFT finished it. No distortion of lower symmetry was looked for, except any that an order of spins or orbitals brings, so the crystal may be unstable against one.", "The values with spin–orbit coupling rest on a further run, with no atom moved. All the others leave it out.", "The hull is built from a list of measured and predicted phases of these elements, in the same method. Most of those were relaxed by a learned potential and then loosely by DFT, which in a few left the potential's cell as it was.", "In our tests the cohesive energies of 22 transition metals missed by 0.4 eV per atom on average, and a compound carries its elements' errors in proportion.", "The states at the Fermi level are averaged over about 0.1 eV.", "The formation energy is relative to ω-Ti (lower in r²SCAN than its usual form), bcc Ta and diamond Ge.", "Our list of phases has no other structure of this formula, so none was compared."], "values": {"formation_energy_eV_per_atom": -0.474, "energy_above_hull_meV_per_atom": 65, "cohesive_energy_eV_per_atom": 6.15, "band_gap_eV": 0.0, "states_at_fermi_level_per_eV_per_atom": 0.26, "unenhanced_sommerfeld_coefficient_mJ_per_K2_per_mol_of_atoms": 0.62, "density_g_per_cm3": 11.36, "volume_Å3_per_atom": 16.23, "magnetic_order": "none", "formation_energy_with_spin_orbit_eV_per_atom": -0.473, "band_gap_with_spin_orbit_eV": 0.0, "states_at_fermi_level_with_spin_orbit_per_eV_per_atom": 0.25, "dimensions_of_bonding": 3, "is_polar": false, "nearest_neighbours_Å": {"Ge–Ge": 2.55, "Ta–Ge": 2.6, "Ti–Ge": 2.63}, "neighbours": {"Ti": "4 Ge at 2.63 Å and 8 Ta at 3.08 Å [distorted cuboctahedron]", "Ta": "6 Ge (2 at 2.60 and 4 at 2.72 Å), 4 Ti at 3.08 Å and 7 Ta (1 at 3.21, 4 at 3.55 and 2 at 3.57 Å)", "Ge": "1 Ge at 2.55 Å, 6 Ta (2 at 2.60 and 4 at 2.72 Å) and 2 Ti at 2.63 Å"}, "shortest_distances_of_other_pairs_Å": {"Ti–Ti": 3.57}, "lowest_mixture_of_other_formulas": [{"formula": "Ta5Ge3", "space_group": "I4/mcm", "share_of_atoms": 0.457, "formation_energy_eV_per_atom": -0.418, "structure_is_from": "our own calculations"}, {"formula": "Ti3Ta3Ge4", "space_group": "Amm2", "share_of_atoms": 0.286, "formation_energy_eV_per_atom": -0.595, "structure_is_from": "Alexandria"}, {"formula": "Ti4TaGe4", "space_group": "P4_12_12", "share_of_atoms": 0.257, "formation_energy_eV_per_atom": -0.692, "structure_is_by_analogy": true}], "energy_above_that_mixture_meV_per_atom": 65}, "structure": {"cell": {"a": 6.743, "c": 3.568}, "sites": [["Ti", "2a", 0, 0, 0], ["Ta", "4h", 0.1684, 0.6684, 0.5], ["Ge", "4g", 0.3663, 0.8663, 0]], "relaxed_in": "r²SCAN", "before_relaxation": {"source": "a calculated one from the Alexandria database", "space_group": "P4/mbm", "cell": {"a": 6.784, "c": 3.592}, "sites": [["Ti", "2a", 0, 0, 0], ["Ta", "4h", 0.168, 0.668, 0.5], ["Ge", "4g", 0.3657, 0.8657, 0]]}}, "notes_on_the_results": {"notes": ["No lower state came from starting with parallel or opposed spins.", "Its electrons could fill whole bands, but these overlap the next by at least 0.79 eV."]}, "run_times": {"relaxation_and_ground_state": ["The learned potential PET-MAD, first guess at the structure, which DFT may not use (10 atoms): 13 s on 4 vCPUs (Intel Xeon).", "r²SCAN single point, 9 runs: from 6 s (10 atoms, 192 k-points, light settings) to 19 s (20 atoms, 96 k-points, spin-polarised, light settings) on 4 vCPUs (AMD EPYC), summing to 1.7 min.", "r²SCAN single point, 2 runs (20 atoms, 96 k-points, spin-polarised, light settings): 14 to 21 s each on 16 vCPUs (Intel Xeon).", "r²SCAN relaxation (10 atoms, 224 k-points, 4 steps): 11 s on 4 vCPUs (AMD EPYC).", "r²SCAN single point with band energies, 2 runs (10 atoms, 256 k-points): 9 s (bands at 441 k-points) and 12 s (bands at 148 k-points) on 16 vCPUs.", "r²SCAN single point with band energies, 2 runs (10 atoms, 256 k-points): 11 s (bands at 24 k-points) and 18 s (bands at 17 k-points) on 4 vCPUs (AMD EPYC).", "r²SCAN single point with density of states (10 atoms, 108 k-points, 864-point k-mesh for the density of states): 11 s on 4 vCPUs (AMD EPYC).", "r²SCAN+SOC single point with density of states (10 atoms, 108 k-points, 864-point k-mesh for the density of states): 26 s on 16 vCPUs (Intel Xeon).", "Together these used 33 vCPU-minutes."]}}